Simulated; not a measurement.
{"formula": "Al6Ge5", "space_group": "R-3c", "property": "self-trapping of a carrier as a small polaron", "of": {"carrier": "electron"}, "method": {"name": "r²SCAN supercell at one k-point, searched from several distortions in PBEsol, with the carrier's self-interaction avoided by taking its energy from an orbital of the distorted, neutral cell and its forces from a run with a twentieth of it", "program": "VASP 6.6.1, with our DFT code for the permittivities", "known_error": "In 34 cases in oxides and halides, of which only three were free holes, it agreed with measurement on whether a carrier traps itself."}, "notes": ["A starting distortion around a single atom was calculated for Al, and for no other element."], "structure": {"cell": {"a": 11.456, "c": 11.665}, "sites": [["Al", "36f", 0.0763, 0.2388, 0.4091], ["Ge", "12c", 0, 0, 0.1435], ["Ge", "18e", 0.3498, 0, 0.25]], "relaxed_in": "r²SCAN", "starting_structure": "a calculated one from the Materials Project"}, "values": {"trapping_energy_eV": 0.0}, "ground_state": {"method": "r²SCAN", "program": "our DFT code", "energy_above_hull_meV_per_atom": 47, "magnetic_order": "none"}, "notes_on_the_results": {"notes": ["The supercell has 66 atoms, and its images lie 11.5 Å apart. In that cell, at one mean-value k-point, away from Γ, VASP relaxed two starting distortions with PBEsol, in which none bound the electron, and then the likeliest of them with r²SCAN. In r²SCAN, at that k-point, the undistorted cell's lowest empty orbital is 56% on Al and 44% on Ge, counting only what lies within spheres about the atoms, which would miss much of it if it is s-like.", "No self-trapped electron was found. From the likeliest starting structure it spread too far to count as localised in both functionals, even when the forces that it exerts on the atoms were artificially increased. So the trapping energy is given as 0. A large polaron, wider than the cell, isn't ruled out.", "The remaining notes are on the crystal's structure and ground state.", "At its size, the gap in r²SCAN is typically 20 to 40% too narrow, by our tests, and can be under half the real one."]}, "run_times": {"this_property": ["Our DFT code, r²SCAN single point (22 atoms, 3×3×3 k-mesh): 7 s on 4 vCPUs (AMD EPYC).", "Our DFT code, r²SCAN DFPT Γ-point phonons, permittivity and Born charges with their ground state (22 atoms, 54 k-points, 250-point k-mesh for the density and further k-points of its own for the field's response): 2.5 min on 16 vCPUs (AMD EPYC)."]}}